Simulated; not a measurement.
{"formula": "ZnTeF6", "space_group": "R-3", "property": "effective masses", "method": {"name": "r²SCAN without spin–orbit coupling or phonons, as the bare bands' conductivity masses, averaged over each edge's carriers at 300 K", "program": "The DFT code and BoltzTraP2 26.3.1", "known_error": "In our tests against HSE06 with spin–orbit coupling, r²SCAN's mean masses were 8% off for the electrons of 12 semiconductors and 13% off for the holes of nine, which were mostly too light."}, "notes": ["A carrier's mass is the harmonic mean over directions.", "The distance to the next band is the least at one k-point, among the states within 0.1 eV of the edge.", "Spin–orbit coupling on its heavy atoms can change the masses markedly.", "Coordinates of k are in the reciprocal axes of the conventional cell.", "The remaining notes are on the crystal's structure and ground state.", "The gap of a halide in r²SCAN is typically 25 to 35% too narrow, by our tests.", "With spin–orbit coupling a gap in r²SCAN is usually too narrow, so it needn't be nearer the real one than the gap without."], "values": {"electron_mass_mₑ": 1.0, "electron_masses_by_direction_mₑ": {"in the ab plane": 1.2, "along c": 0.82}, "electron_density_of_states_mass_mₑ": 2.4, "effective_density_of_conduction_states_at_300_K_per_cm3": 9.6e+19, "conduction_bottom_at": "zone-boundary point k = (0.5, 0, 0.5)", "distance_to_the_next_conduction_band_eV": 0.99, "hole_mass_mₑ": 1.5, "hole_masses_by_direction_mₑ": {"in the ab plane": 1.7, "along c": 1.3}, "hole_density_of_states_mass_mₑ": 4.0, "effective_density_of_valence_states_at_300_K_per_cm3": 2e+20, "valence_top_at": "zone-boundary point k = (0, 0.5, 1)", "distance_to_the_next_valence_band_eV": 2.13}, "structure": {"cell": {"a": 5.262, "c": 14.37}, "sites": [["Zn", "3a", 0, 0, 0], ["Te", "3b", 0, 0, 0.5], ["F", "18f", 0.0064, 0.3725, 0.749]], "relaxed_in": "r²SCAN", "starting_structure": "a calculated one, made by putting other elements into a structure from the Materials Project or the Crystallography Open Database and relaxing it with the learned potential PET-OMat"}, "ground_state": {"method": "r²SCAN", "program": "dft", "energy_above_hull_meV_per_atom": 103, "magnetic_order": "none"}, "run_times": {"this_property": ["r²SCAN single point with band energies (8 atoms, 98 k-points, bands at 78 k-points): 7 s on 4 vCPUs (AMD EPYC).", "r²SCAN single point with band energies, 4 runs (8 atoms, 98 k-points): from 8 s to 10 s (both of those: bands at 320 k-points) on 16 vCPUs (AMD EPYC), summing to 36 s.", "BoltzTraP2, band interpolation and Boltzmann transport (8 atoms, 2 bands, 594 irreducible k-points): 8 s on 4 vCPUs (AMD EPYC).", "Together these used 11 vCPU-minutes."]}}